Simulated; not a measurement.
{"formula": "CsTiSn2Cl8", "space_group": "P-1", "property": "refractive index and optical absorption", "method": {"name": "r²SCAN+U+rVV10 by independent particles, moved to HSE06's gap, without excitons, local fields, phonons or spin–orbit coupling", "program": "dft", "known_error": "We have no test on magnets, and in our tests on 54 other crystals with direct gaps over 1.2 eV, it missed the refractive index measured below the gap by 3% on average."}, "notes": ["In a magnet one shift for all transitions is crude, and those within an ion's own shell, which colour many such crystals, are missing. Local fields would lower the index and the absorption most for light polarised perpendicular to its layers. In our tests on four layered semiconductors, that index less the one within the layers was 0.2 to 0.6 too high, so a large birefringence may be half the real one, and a small one many times too small or of the wrong sign.", "The onsets share the error of HSE06's gap. In our tests on 44 magnetic insulators of 3d metals, HSE06 missed the measured gap, mostly an edge of absorption, by 0.7 eV on average, and was usually too wide.", "Coordinates of k are in the reciprocal axes of the conventional cell.", "The remaining notes are on the crystal's structure and ground state.", "In our tests on five chlorides and bromides, the gap in r²SCAN with a U was up to 1.5 eV too narrow.", "r²SCAN+U+rVV10 can choose the wrong magnetic order, or give one to a crystal that really has none.", "A U can give moments to a compound with one d electron that really has none, as it does the metal SrVO₃, and VO₂, whose ions really pair."], "caution": "Some of these results are doubtful; see the notes after them.", "structure": {"cell": {"a": 6.247, "b": 6.227, "c": 9.342, "alpha": 77.44, "beta": 82.15, "gamma": 91.81}, "sites": [["Cs", "1a", 0, 0, 0], ["Ti", "1b", 0, 0, 0.5], ["Sn", "2i", 0.548, 0.4776, 0.2499], ["Cl", "2i", 0.0797, 0.7162, 0.7188], ["Cl", "2i", 0.1556, 0.7882, 0.341], ["Cl", "2i", 0.3498, 0.221, 0.4875], ["Cl", "2i", 0.4863, 0.2159, 0.0892]], "relaxed_in": "r²SCAN+U+rVV10 (U = 1.4 eV on Ti)", "starting_structure": "a calculated one from the Alexandria database"}, "values": {"refractive_index_at_long_wavelengths": 1.92, "electronic_permittivity": 3.7, "refractive_index_at_589_nm": 1.99, "refractive_index_at_589_nm_by_polarisation": {"at 47° from a": 1.93, "at 41° from c": 1.96, "at 48° from b": 2.07}, "birefringence_at_long_wavelengths": 0.113, "birefringence_at_589_nm": 0.134, "abbe_number": 18, "onset_of_direct_absorption_at_1_per_μm_eV": 3.01, "onset_above_band_gap_eV": 0.14, "onset_of_direct_absorption_at_10_per_μm_eV": 4.4, "direct_absorption_at_589_nm_per_μm": 0, "efficiency_of_an_ideal_solar_cell_0.5_μm_thick_by_direct_absorption_percent": 2.0}, "ground_state": {"method": "r²SCAN+U+rVV10", "program": "dft", "energy_above_hull_meV_per_atom": 74, "magnetic_order": "ferromagnetic", "kind_of_order_is_decided_in_this_method": false}, "notes_on_the_results": {"notes": ["Every transition is moved up by 0.91 eV, which makes the least direct gap 2.92 eV, as in HSE06. The band gap in HSE06 is 2.87 eV, and without phonons nothing is absorbed between the two.", "The transition across r²SCAN+U+rVV10's least direct gap, at the zone-boundary point k = (0.5, 0, 0.5), is forbidden or nearly so: its Kane energy 2|p|²/m is under 0.01 eV. The first transition at that point whose mean Kane energy is 1 eV or more lies 1.45 eV higher.", "Some polarisation reaches 1 per μm at 2.99 eV, but from 3.16 to 3.63 eV none does, and only at 3.75 eV do they all. The first polarisation lies at 28° from b and the last at 41° from b, 54° apart. In between, the strongest absorption falls back to 0.00 per μm, at 3.39 eV.", "Up to 10 eV, the mean ε₂, smoothed by 0.1 eV, has peaks of 0.61 at 3.9 eV and 4.4 at 6.2 eV.", "Sunlight (AM1.5G) offers 2.6 mA/cm² above the band gap of 2.87 eV, of which a film 500 nm thick on a mirror, with no reflection at its front, absorbs 0.9. With only the radiative loss of a perfect absorber with that gap, a film's efficiency would be 2.0%.", "A weaker band lies below the main absorption, and the onset at 1 per μm may be either's.", "The remaining notes are on the crystal's structure and ground state.", "The crystal's relaxation moved far from the starting structure.", "The magnetic order is undecided, since the lowest states are too close to rank with confidence."]}, "run_times": {"this_property": ["HSE06 single point with band energies (12 atoms, 24 k-points, bands at 6 k-points, spin-polarised): 27 s on 16 vCPUs (AMD EPYC).", "r²SCAN+U+rVV10 single point with independent-particle optics (12 atoms, 120 k-points, 30-point k-mesh for the optics, 120 bands, k·p interpolation between the k-points, spin-polarised): 22 s on 16 vCPUs (AMD EPYC).", "r²SCAN+U+rVV10 single point with independent-particle optics (12 atoms, 120 k-points, 1 k-point for the optics, 28 empty bands, spin-polarised): 38 s on 16 vCPUs (AMD EPYC).", "Together these used 23 vCPU-minutes."]}}